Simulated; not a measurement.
{"material": "amorphous Ge₃₅As₂₆Se₃₉", "family": "infrared chalcogenide glasses", "design": {"base": "As", "second": "Se", "second_percent": 39, "third": "Ge", "third_percent": 35, "fourth": null, "fourth_percent": 0}, "nominal_atomic_percent": {"As": 26.0, "Ge": 35.0, "Se": 39.0}, "method": "One cell of this glass, which learned potentials quenched from the melt and DFT then relaxed. One cell's values scatter about the glass's. The melts were cooled under a load, which was chosen to bring six trial glasses near their measured densities. So fast a quench leaves more disorder than a real glass has, and the composition may really crystallise or unmix. VASP then calculated the cells in r²SCAN+rVV10 at one k-point, without spin. A cell counts as relaxed if no force is over 0.15 eV/Å. A learned potential proposes how the ions follow a strain or a field, and directions in which it slides are pinned. That can leave one cell's modulus a fifth too high. The moduli are Voigt's averages, an upper bound. Neighbours are counted within 0.4 Å of the sum of their covalent radii but not across four-membered rings, and their means are over the atoms. The mean bond length averages each kind of bond's median. The formation energy is from the elements' crystals and molecules, whose runs had their own cutoff and k-meshes, with no correction. The electrons' responses are plain r²SCAN's. The spectrum is of independent electrons on a finer mesh, with the empty bands raised by HSE06's shift. Tauc's line is fitted where α is 100,000 to 400,000 per cm. The index is at 1550 nm, from that spectrum alone. The index leaves out the defects' absorption, below the Tauc gap or under 0.25 eV in r²SCAN. A nearly gapless cell's index can be a fifth from the others'.", "check_against_measurements": {"summary": "Against measurements on chalcogenide films and glasses, this method's mean error, and its root-mean-square error in a change, were: density 3% low and 4% (32 cases, and 1 with no value); Young's modulus 14% low and 20% (32 cases); index 7% high and 11% (18 cases); dielectric constant κ 4% high and 24% (8 cases, and 2 with no value); Tauc gap 22% low and 29% (27 cases). Over amorphous materials of all sorts, they were 1% high and 2% for 50 bond lengths, and 1% high and 13% for 53 coordination numbers. Between like materials the Tauc gap did no better than predicting no change. There were too few cases to judge dielectric constant κ. No formation energy or thermal conductivity was compared.", "properties": {"density": {"bar": "met", "least_change_taken_as_resolved": "10%"}, "Young's modulus": {"bar": "missed, with an error in a change of 20%, against a bar of 13% and 44% for predicting no change", "least_change_taken_as_resolved": "22%"}, "refractive index": {"bar": "missed, with an error in a change of 11%, against a bar of 3.5% and 22% for predicting no change", "least_change_taken_as_resolved": "13%"}, "mean bond length": {"bar": "missed, with an error in a change of 2.7% among films, against a bar of 2% and 22% for predicting no change", "least_change_taken_as_resolved": "4%"}, "mean coordination number": {"bar": "missed, with an error in a change of 13% (15% among films), against a bar of 10% and 69% for predicting no change", "least_change_taken_as_resolved": "17%"}}, "failed": {"Tauc gap, between like materials": "an error in a change of 29%, against a bar of 9% and 24% for predicting no change"}}, "atoms_in_the_cell": {"As": 26, "Ge": 35, "Se": 39}, "density_g_per_cm3": 4.68, "youngs_modulus_gpa": 30.2, "mean_coordination": 3.02, "mean_bond_length_angstrom": 2.473, "formation_energy_ev_per_atom": -0.07, "static_dielectric_constant": 16.615, "refractive_index": 3.408, "tauc_gap_ev": 0.978, "bulk_modulus_gpa": 22.54, "shear_modulus_gpa": 11.828, "electronic_dielectric_constant": 10.234, "hse06_gap_between_levels_at_gamma_ev": 0.994, "failures": [], "structure_from_the_learned_potential": {"cubic_cell_side_angstrom": 13.881, "positions_angstrom": {"As": [[5.795, 2.268, 4.877], [9.684, 4.959, 1.885], [13.161, 5.539, 10.317], [6.824, 1.424, 6.976], [6.761, 6.063, 6.567], [11.198, 3.367, 0.809], [5.606, 12.622, 3.882], [13.185, 6.579, 8.027], [4.286, 5.896, 6.062], [12.708, 3.335, 2.753], [10.88, 5.917, 7.266], [9.928, 1.2, 0.865], [10.427, 3.605, 8.096], [11.345, 3.09, 4.799], [6.855, 4.532, 8.488], [2.835, 1.006, 11.102], [3.216, 1.503, 2.645], [0.193, 2.826, 7.324], [12.831, 10.582, 6.396], [11.534, 13.376, 1.605], [1.36, 0.754, 1.19], [4.064, 2.38, 9.465], [3.032, 5.817, 8.203], [0.291, 5.076, 6.301], [9.148, 3.451, 3.746], [11.988, 5.432, 5.133]], "Ge": [[12.615, 3.433, 9.232], [12.394, 8.571, 1.03], [3.051, 9.984, 3.907], [12.041, 10.423, 11.982], [13.543, 9.83, 4.186], [13.243, 0.964, 2.605], [12.059, 12.741, 5.559], [7.778, 8.572, 10.189], [2.55, 3.41, 7.862], [1.355, 11.434, 6.853], [8.25, 1.184, 2.811], [0.898, 2.446, 11.714], [5.062, 5.764, 9.606], [8.475, 12.395, 11.522], [3.749, 11.934, 5.564], [2.68, 12.416, 10.388], [9.633, 10.435, 2.729], [1.476, 7.819, 13.834], [5.988, 11.576, 0.052], [4.445, 7.991, 12.315], [1.358, 10.049, 10.291], [7.346, 4.527, 1.231], [10.053, 6.524, 12.686], [7.057, 4.379, 4.77], [9.03, 4.823, 9.7], [9.005, 12.876, 7.98], [3.941, 9.491, 1.519], [4.646, 0.65, 7.868], [11.777, 11.483, 8.902], [3.783, 3.488, 5.665], [4.074, 2.885, 0.665], [6.954, 5.193, 12.764], [0.51, 9.985, 0.767], [4.761, 10.441, 7.433], [6.424, 10.297, 3.828]], "Se": [[12.65, 9.235, 10.028], [13.88, 0.165, 4.792], [10.318, 6.782, 10.25], [8.506, 9.768, 4.775], [8.612, 3.74, 11.803], [4.517, 12.645, 1.787], [3.427, 7.091, 1.081], [3.131, 0.388, 6.074], [11.045, 0.14, 7.322], [10.572, 9.146, 13.421], [2.021, 7.738, 11.478], [6.458, 9.482, 1.525], [4.326, 0.93, 12.906], [4.959, 8.725, 4.826], [0.539, 11.471, 2.633], [7.671, 7.463, 12.62], [2.354, 3.52, 3.745], [5.307, 8.151, 9.71], [3.673, 10.467, 13.201], [4.829, 12.514, 9.121], [6.723, 2.266, 1.076], [7.455, 13.086, 6.22], [9.491, 10.62, 8.321], [10.446, 12.678, 3.712], [2.383, 9.455, 7.95], [10.92, 12.422, 11.338], [1.499, 4.552, 10.848], [8.255, 0.255, 9.886], [6.92, 10.643, 11.296], [1.376, 8.222, 4.254], [12.668, 1.735, 10.947], [4.745, 4.985, 11.886], [1.052, 2.916, 0.15], [13.381, 6.505, 0.443], [8.005, 13.17, 13.691], [0.824, 12.842, 8.822], [0.079, 11.497, 12.894], [6.19, 5.701, 2.939], [11.526, 8.701, 3.279]]}}, "structure_relaxed_by_dft": {"cubic_cell_side_angstrom": 13.901, "positions_angstrom": {"As": [[5.803, 2.194, 4.963], [9.663, 5.073, 1.973], [13.162, 5.56, 10.423], [6.748, 1.321, 7.095], [6.916, 5.996, 6.617], [11.287, 3.558, 0.904], [5.655, 12.598, 3.833], [13.2, 6.59, 8.142], [4.435, 5.896, 6.123], [12.783, 3.467, 2.864], [10.89, 5.945, 7.387], [10.075, 1.373, 0.777], [10.487, 3.588, 8.156], [11.359, 3.137, 4.893], [6.942, 4.431, 8.517], [2.754, 1.001, 11.142], [3.272, 1.542, 2.752], [0.286, 2.859, 7.467], [12.638, 10.584, 6.347], [11.59, 13.551, 1.663], [1.407, 0.729, 1.355], [4.136, 2.283, 9.565], [3.231, 5.869, 8.249], [0.321, 5.088, 6.404], [9.189, 3.45, 3.731], [12.027, 5.463, 5.231]], "Ge": [[12.646, 3.423, 9.337], [12.722, 8.637, 1.01], [2.98, 10.13, 3.787], [12.215, 10.527, 12.035], [13.453, 9.916, 4.171], [13.29, 1.068, 2.766], [11.925, 12.784, 5.577], [8.063, 8.64, 10.229], [2.647, 3.459, 8.005], [1.169, 11.54, 6.785], [8.349, 1.206, 2.67], [0.864, 2.456, 11.819], [5.26, 5.806, 9.646], [8.561, 12.323, 11.692], [3.82, 11.904, 5.484], [2.293, 12.354, 10.495], [9.677, 10.395, 2.596], [1.316, 8.013, 13.276], [5.91, 11.811, 13.79], [4.499, 8.188, 12.307], [1.463, 9.816, 10.145], [7.366, 4.517, 1.231], [10.258, 6.646, 12.871], [7.113, 4.285, 4.824], [9.072, 4.738, 9.822], [8.868, 12.747, 8.104], [3.572, 9.696, 1.265], [4.536, 0.503, 7.928], [11.768, 11.452, 8.854], [3.844, 3.479, 5.769], [4.055, 2.836, 0.663], [7.065, 5.215, 12.799], [0.86, 10.179, 0.86], [4.56, 10.365, 7.469], [6.367, 10.26, 3.588]], "Se": [[12.822, 9.186, 10.157], [13.646, 0.445, 5.069], [10.47, 6.661, 10.373], [8.433, 9.642, 4.553], [8.609, 3.61, 11.875], [4.45, 12.779, 1.791], [3.305, 7.285, 0.672], [3.088, 0.283, 6.059], [10.946, 0.002, 7.516], [10.753, 9.242, 13.454], [2.327, 7.616, 11.01], [6.271, 9.648, 1.262], [4.129, 0.764, 13.023], [4.85, 8.726, 4.56], [0.33, 11.679, 2.839], [7.829, 7.456, 12.716], [2.385, 3.567, 3.864], [5.681, 8.154, 9.467], [3.592, 10.545, 12.879], [4.54, 12.348, 9.183], [6.732, 2.244, 1.002], [7.433, 13.034, 6.248], [9.403, 10.485, 8.273], [10.39, 12.717, 3.686], [2.141, 9.423, 7.786], [10.974, 12.417, 11.23], [1.509, 4.531, 10.925], [8.189, 0.151, 10.027], [6.993, 10.621, 11.28], [1.324, 8.361, 4.188], [12.647, 1.728, 11.051], [4.858, 5.025, 11.909], [1.041, 2.886, 0.263], [13.415, 6.484, 0.279], [8.41, 12.76, 0.078], [0.591, 12.913, 8.798], [0.017, 11.75, 13.082], [6.141, 5.559, 2.99], [11.573, 8.647, 3.182]]}}, "run_times": ["melt and quench on a learned NEP in LAMMPS, and an anneal on PET-MAD-S 1.6, 6 runs (100 atoms): 721 to 1,103 s each on 4 vCPUs (AMD EPYC, Intel Xeon).", "r²SCAN+rVV10 relaxation in VASP, 6 runs (100 atoms): 539 to 830 s each on 16 vCPUs (AMD EPYC, Intel Xeon).", "r²SCAN response to a field in VASP, 3 runs (100 atoms): 1,935 to 3,239 s each on 16 vCPUs (AMD EPYC).", "r²SCAN+rVV10 force constants in VASP, 3 runs (100 atoms): 618 to 2,785 s each on 16 vCPUs (AMD EPYC).", "r²SCAN+rVV10 elastic constants in VASP, 6 runs (100 atoms): 888 to 2,106 s each on 16 vCPUs (AMD EPYC).", "HSE06 levels in VASP, 4 runs (100 atoms): 135 to 252 s each on 16 vCPUs (AMD EPYC, Intel Xeon).", "r²SCAN optical spectrum in VASP, 4 runs (100 atoms): 431 to 791 s each on 16 vCPUs (AMD EPYC).", "r²SCAN response to a field in VASP, with no result: 117 s on 16 vCPUs (AMD EPYC)."]}